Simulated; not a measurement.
{"material": "monolayer HfSe₂ on Cu₃Au(111)", "family": "contacts to monolayer semiconductors", "design": {"channel": "HfSe2", "contact": "Cu3Au", "face": null}, "system": "monolayer HfSe₂ on Cu₃Au(111)", "channel": "HfSe₂", "contact": "Cu₃Au", "contact_structure": "L1₂", "contact_face": "(111)", "method": "One unstrained sheet on a slab of the contact, relaxed in r²SCAN+rVV10 by our DFT code, with 0.1 eV of Gaussian smearing, from a structure that the learned potential PET-MAD had chosen and relaxed. The free sheet's HSE06 band edges, with spin–orbit shifts from r²SCAN in VASP, are placed by the electrostatic potential at the sheet's innermost atoms. The values are the cells' weighted mean.", "check_against_measurements": {"summary": "Against published spectra of 18 monolayers on clean conductors (such as those of Bruix et al.), hole barriers were 0.20 eV off (root mean square, and 0.64 at worst), and the change from one channel to another 0.13 eV off, while three monolayer transistors' electron barriers (Xing et al. and Liu et al.) were 0.16 to 0.63 eV under the calculated ones. The change from one contact to another is much less sure: in those spectra it was 0.23 eV off, no better than predicting no change (0.20), and in devices, mostly of thicker flakes that were calculated as one sheet, it was 0.34 eV off against 0.42, a gain that rests on one laboratory's series, with only 5 of 14 large calculated changes measured at half their size or more. One more measured contact gave no result, as its relaxation didn't settle. A later comparison, with one spectrum each of MoSSe, WSSe, PtTe₂, phosphorene, arsenene and PbI₂ (such as that of Sakano et al.), was worse: their hole barriers were 0.38 eV off (0.73 for phosphorene), and a change of channel 0.41 eV, against 0.73 for predicting none. Beyond those, only the dichalcogenides of Mo and W, PtSe₂, InSe and GaSe were compared. The other properties, the metallic compounds and most of the other contacts weren't.", "properties": {"electron barrier": {"bar": "missed, with an error of 0.23 eV in a change of contact in spectra, against 0.20 for predicting no change, though it met the bar in devices and, over all the spectra, for a change of channel", "least_change_taken_as_resolved": "0.45 eV"}, "hole barrier": {"bar": "missed, with an error of 0.23 eV in a change of contact in spectra, against 0.20 for predicting no change, though it met the bar in devices and, over all the spectra, for a change of channel", "least_change_taken_as_resolved": "0.45 eV"}}, "failed": {"a barrier's change between two contacts, against spectra": "an error in a change of 0.23 eV, against a bar of 0.40 and 0.20 for predicting no change, though it beat that against devices"}}, "limits": "This is an ideal, clean and static contact to an undoped sheet, unlike a metal that is evaporated straight onto one. The free sheet's edges are moved rigidly, which leaves out the contact's screening of the gap and the mixing of their states. Barriers read from transistors can be far lower. Only pure Fe, Co and Ni have spin, and no charge density wave is looked for, though a contact's free top layer can relax into one. The sheet can shift one thin slab's work function by up to about 0.3 eV.", "caution": "Some of these results are doubtful; see the notes after them.", "definitions": "The electron barrier is the sheet's conduction edge less the Fermi level, and the hole barrier the Fermi level less its valence edge. The spacing is between the two facing planes of atoms. The work of separation parts the two without letting either relax.", "free_sheet": {"structure": "1T", "lattice_A": [3.754, 3.754], "ionisation_energy_eV": 5.908, "electron_affinity_eV": 4.772}, "values": {"electron_barrier_eV": 0.195, "hole_barrier_eV": 0.941, "work_function_of_slab_underside_eV": 5.113, "vacuum_level_change_on_adding_sheet_eV": -0.311, "rigid_work_of_separation_J_per_m2": 0.673, "spacing_between_outer_planes_A": 2.619}, "cells": [{"contact_thickness": "5 planes", "contact_strains": [-0.0266, -0.0266], "area_A2": 158.7, "weight": 0.5, "values": {"electron_barrier_eV": 0.187, "hole_barrier_eV": 0.949, "work_function_of_slab_underside_eV": 5.11, "vacuum_level_change_on_adding_sheet_eV": -0.314, "rigid_work_of_separation_J_per_m2": 0.662, "spacing_between_outer_planes_A": 2.618}, "largest_force_eV_per_A": 0.014, "structure_from_learned_potential": {"cell_A": [[-9.386, -9.754, 0.0], [3.754, -13.006, 0.0], [0.0, 0.0, 28.856]], "symbols": ["Hf", "Se", "Se", "Hf", "Se", "Se", "Hf", "Se", "Se", "Hf", "Se", "Se", "Hf", "Se", "Se", "Hf", "Se", "Se", "Hf", "Se", "Se", "Hf", "Se", "Se", "Hf", "Se", "Se", "Hf", "Se", "Se", "Hf", "Se", "Se", "Hf", "Se", "Se", "Hf", "Se", "Se", "Au", "Au", "Au", "Au", "Au", "Au", "Au", "Cu", "Cu", "Cu", "Cu", "Cu", "Cu", "Cu", "Cu", "Cu", "Cu", "Cu", "Cu", "Cu", "Cu", "Cu", "Cu", "Cu", "Cu", "Cu", "Cu", "Cu", "Au", "Au", "Au", "Au", "Au", "Au", "Au", "Cu", "Cu", "Cu", "Cu", "Cu", "Cu", "Cu", "Cu", "Cu", "Cu", "Cu", "Cu", "Cu", "Cu", "Cu", "Cu", "Cu", "Cu", "Cu", "Cu", "Cu", "Au", "Au", "Au", "Au", "Au", "Au", "Au", "Cu", "Cu", "Cu", "Cu", "Cu", "Cu", "Cu", "Cu", "Cu", "Cu", "Cu", "Cu", "Cu", "Cu", "Cu", "Cu", "Cu", "Cu", "Cu", "Cu", "Cu", "Au", "Au", "Au", "Au", "Au", "Au", "Au", "Cu", "Cu", "Cu", "Cu", "Cu", "Cu", "Cu", "Cu", "Cu", "Cu", "Cu", "Cu", "Cu", "Cu", "Cu", "Cu", "Cu", "Cu", "Cu", "Cu", "Cu", "Au", "Au", "Au", "Au", "Au", "Au", "Au", "Cu", "Cu", "Cu", "Cu", "Cu", "Cu", "Cu", "Cu", "Cu", "Cu", "Cu", "Cu", "Cu", "Cu", "Cu", "Cu", "Cu", "Cu", "Cu", "Cu", "Cu"], "positions_A": [[-9.823, -34.961, 20.2], [-9.838, -32.8, 21.742], [-7.946, -33.869, 18.6], [-11.702, -31.705, 20.187], [-11.729, -29.578, 21.798], [-9.806, -30.57, 18.665], [-13.572, -28.455, 20.252], [-13.601, -26.275, 21.761], [-11.663, -27.377, 18.697], [-7.947, -31.699, 20.232], [-7.945, -29.574, 21.843], [-6.086, -30.583, 18.662], [-9.828, -28.453, 20.328], [-9.84, -26.275, 21.856], [-7.946, -27.377, 18.775], [-11.689, -25.206, 20.259], [-11.697, -23.01, 21.755], [-9.789, -24.168, 18.683], [-6.071, -28.466, 20.321], [-6.028, -26.279, 21.837], [-4.254, -27.389, 18.643], [-7.939, -25.21, 20.328], [-7.947, -22.998, 21.796], [-6.1, -24.167, 18.667], [-9.81, -21.957, 20.2], [-9.818, -19.796, 21.75], [-7.922, -20.871, 18.607], [-4.192, -25.217, 20.218], [-4.175, -23.039, 21.742], [-2.315, -24.136, 18.581], [-6.071, -21.966, 20.228], [-6.075, -19.793, 21.766], [-4.207, -20.85, 18.617], [-7.949, -18.703, 20.219], [-7.896, -16.55, 21.776], [-6.056, -17.654, 18.607], [-6.07, -15.459, 20.17], [-6.055, -13.301, 21.731], [-4.154, -14.37, 18.598], [-0.0, 0.003, 15.929], [-2.14, -4.645, 15.976], [-4.286, -9.3, 15.918], [0.812, -8.824, 15.926], [-6.427, -13.931, 15.918], [-1.349, -13.468, 15.925], [-3.483, -18.123, 15.93], [2.25, -10.932, 15.967], [0.115, -15.562, 15.911], [-5.788, -7.226, 15.85], [-0.696, -6.762, 15.926], [-7.945, -11.87, 15.852], [-2.815, -11.384, 16.014], [-4.982, -16.047, 15.865], [-4.538, -20.453, 16.004], [-1.043, -2.329, 15.929], [-3.209, -6.981, 15.905], [1.915, -6.516, 15.843], [-5.366, -11.61, 15.985], [-0.238, -11.162, 15.87], [-2.379, -15.813, 15.857], [-6.031, -18.318, 15.985], [1.199, -13.205, 15.838], [-4.697, -4.843, 15.89], [0.415, -4.408, 15.955], [-6.842, -9.494, 15.87], [-1.744, -9.022, 15.862], [-3.892, -13.703, 15.996], [-5.9, -19.818, 13.713], [1.341, -14.709, 13.713], [-4.559, -6.348, 13.713], [0.536, -5.884, 13.713], [-6.704, -10.993, 13.713], [-1.609, -10.529, 13.713], [-3.754, -15.174, 13.713], [2.011, -7.974, 13.727], [-0.134, -12.619, 13.727], [-2.28, -17.264, 13.727], [-0.939, -3.793, 13.727], [-8.179, -8.903, 13.727], [-3.084, -8.438, 13.727], [-5.229, -13.083, 13.727], [-4.827, -17.496, 13.727], [2.414, -12.386, 13.727], [-3.486, -4.026, 13.727], [-7.777, -13.316, 13.727], [-5.632, -8.671, 13.727], [-0.536, -8.206, 13.727], [-2.682, -12.851, 13.727], [-6.302, -15.406, 13.727], [0.939, -10.296, 13.727], [-1.207, -14.941, 13.727], [0.134, -1.471, 13.727], [-3.352, -19.586, 13.727], [-2.011, -6.116, 13.727], [-4.157, -10.761, 13.727], [-6.168, -16.877, 11.513], [1.073, -11.767, 11.513], [-1.073, -16.412, 11.513], [0.268, -2.942, 11.513], [-6.973, -8.051, 11.513], [-1.877, -7.587, 11.513], [-4.023, -12.232, 11.513], [-7.643, -14.786, 11.52], [-0.402, -9.677, 11.52], [-2.548, -14.322, 11.52], [2.548, -13.857, 11.52], [-4.693, -18.967, 11.52], [-3.352, -5.496, 11.52], [-5.498, -10.142, 11.52], [-5.095, -14.554, 11.52], [2.145, -9.445, 11.52], [0.0, -14.09, 11.52], [-8.045, -10.374, 11.52], [-2.145, -18.735, 11.52], [-0.804, -5.264, 11.52], [-2.95, -9.909, 11.52], [-6.57, -12.464, 11.52], [0.67, -7.354, 11.52], [-1.475, -12.0, 11.52], [-5.766, -21.289, 11.52], [-3.62, -16.644, 11.52], [-2.28, -3.174, 11.52], [-4.425, -7.819, 11.52], [-6.436, -13.935, 9.342], [0.804, -8.825, 9.342], [-1.341, -13.47, 9.342], [0.0, 0.0, 9.342], [-3.486, -18.115, 9.342], [-2.145, -4.645, 9.342], [-4.291, -9.29, 9.342], [-7.911, -11.845, 9.291], [-0.67, -6.735, 9.291], [-2.816, -11.38, 9.291], [2.28, -10.916, 9.291], [-4.961, -16.025, 9.291], [0.134, -15.561, 9.291], [-5.766, -7.2, 9.291], [-5.364, -11.612, 9.291], [1.877, -6.503, 9.291], [-0.268, -11.148, 9.291], [-4.559, -20.438, 9.291], [-2.414, -15.793, 9.291], [-1.073, -2.322, 9.291], [-3.218, -6.967, 9.291], [-6.838, -9.522, 9.291], [0.402, -4.413, 9.291], [-1.743, -9.058, 9.291], [-6.034, -18.348, 9.291], [-3.889, -13.703, 9.291], [1.207, -13.238, 9.291], [-4.693, -4.877, 9.291], [-6.704, -10.993, 7.0], [0.536, -5.884, 7.0], [-1.609, -10.529, 7.0], [-5.9, -19.818, 7.0], [-3.754, -15.174, 7.0], [1.341, -14.709, 7.0], [-4.559, -6.348, 7.0], [-8.179, -8.903, 7.14], [-0.939, -3.793, 7.14], [-3.084, -8.438, 7.14], [2.011, -7.974, 7.14], [-5.229, -13.083, 7.14], [-0.134, -12.619, 7.14], [-2.28, -17.264, 7.14], [-5.632, -8.671, 7.14], [-7.777, -13.316, 7.14], [-0.536, -8.206, 7.14], [-4.827, -17.496, 7.14], [-2.682, -12.851, 7.14], [2.414, -12.386, 7.14], [-3.486, -4.026, 7.14], [-3.352, -19.586, 7.14], [0.134, -1.471, 7.14], [-2.011, -6.116, 7.14], [-6.302, -15.406, 7.14], [-4.157, -10.761, 7.14], [0.939, -10.296, 7.14], [-1.207, -14.941, 7.14]]}, "structure_after_dft": {"cell_A": [[-9.386, -9.754, 0.0], [3.754, -13.006, 0.0], [0.0, 0.0, 28.856]], "symbols": ["Hf", "Se", "Se", "Hf", "Se", "Se", "Hf", "Se", "Se", "Hf", "Se", "Se", "Hf", "Se", "Se", "Hf", "Se", "Se", "Hf", "Se", "Se", "Hf", "Se", "Se", "Hf", "Se", "Se", "Hf", "Se", "Se", "Hf", "Se", "Se", "Hf", "Se", "Se", "Hf", "Se", "Se", "Au", "Au", "Au", "Au", "Au", "Au", "Au", "Cu", "Cu", "Cu", "Cu", "Cu", "Cu", "Cu", "Cu", "Cu", "Cu", "Cu", "Cu", "Cu", "Cu", "Cu", "Cu", "Cu", "Cu", "Cu", "Cu", "Cu", "Au", "Au", "Au", "Au", "Au", "Au", "Au", "Cu", "Cu", "Cu", "Cu", "Cu", "Cu", "Cu", "Cu", "Cu", "Cu", "Cu", "Cu", "Cu", "Cu", "Cu", "Cu", "Cu", "Cu", "Cu", "Cu", "Cu", "Au", "Au", "Au", "Au", "Au", "Au", "Au", "Cu", "Cu", "Cu", "Cu", "Cu", "Cu", "Cu", "Cu", "Cu", "Cu", "Cu", "Cu", "Cu", "Cu", "Cu", "Cu", "Cu", "Cu", "Cu", "Cu", "Cu", "Au", "Au", "Au", "Au", "Au", "Au", "Au", "Cu", "Cu", "Cu", "Cu", "Cu", "Cu", "Cu", "Cu", "Cu", "Cu", "Cu", "Cu", "Cu", "Cu", "Cu", "Cu", "Cu", "Cu", "Cu", "Cu", "Cu", "Au", "Au", "Au", "Au", "Au", "Au", "Au", "Cu", "Cu", "Cu", "Cu", "Cu", "Cu", "Cu", "Cu", "Cu", "Cu", "Cu", "Cu", "Cu", "Cu", "Cu", "Cu", "Cu", "Cu", "Cu", "Cu", "Cu"], "positions_A": [[-9.822, -34.96, 20.102], [-9.837, -32.798, 21.642], [-7.949, -33.864, 18.504], [-11.698, -31.706, 20.089], [-11.725, -29.569, 21.683], [-9.806, -30.58, 18.54], [-13.57, -28.454, 20.138], [-13.602, -26.278, 21.649], [-11.664, -27.372, 18.57], [-7.952, -31.702, 20.131], [-7.948, -29.57, 21.725], [-6.092, -30.583, 18.538], [-9.823, -28.453, 20.209], [-9.838, -26.278, 21.735], [-7.947, -27.374, 18.651], [-11.691, -25.203, 20.157], [-11.698, -23.015, 21.654], [-9.803, -24.162, 18.559], [-6.074, -28.461, 20.207], [-6.04, -26.281, 21.723], [-4.25, -27.377, 18.527], [-7.942, -25.21, 20.211], [-7.946, -23.004, 21.679], [-6.095, -24.163, 18.547], [-9.817, -21.958, 20.099], [-9.818, -19.794, 21.636], [-7.933, -20.878, 18.494], [-4.193, -25.216, 20.126], [-4.18, -23.035, 21.636], [-2.323, -24.136, 18.487], [-6.068, -21.964, 20.115], [-6.077, -19.79, 21.643], [-4.194, -20.852, 18.511], [-7.95, -18.7, 20.105], [-7.906, -16.549, 21.659], [-6.062, -17.639, 18.496], [-6.07, -15.452, 20.068], [-6.058, -13.3, 21.632], [-4.153, -14.37, 18.498], [-0.003, -0.001, 15.922], [-2.144, -4.644, 15.966], [-4.29, -9.293, 15.911], [0.808, -8.822, 15.916], [-6.43, -13.934, 15.906], [-1.342, -13.47, 15.923], [-3.479, -18.119, 15.931], [2.249, -10.93, 15.96], [0.118, -15.562, 15.901], [-5.79, -7.223, 15.853], [-0.694, -6.76, 15.932], [-7.935, -11.866, 15.864], [-2.813, -11.38, 15.994], [-4.979, -16.042, 15.87], [-4.535, -20.456, 15.983], [-1.041, -2.329, 15.926], [-3.21, -6.979, 15.901], [1.913, -6.516, 15.848], [-5.364, -11.609, 15.977], [-0.24, -11.158, 15.877], [-2.382, -15.807, 15.863], [-6.03, -18.314, 15.971], [1.202, -13.202, 15.838], [-4.696, -4.842, 15.891], [0.416, -4.408, 15.948], [-6.842, -9.499, 15.878], [-1.745, -9.025, 15.869], [-3.892, -13.702, 15.984], [-5.9, -19.818, 13.731], [1.341, -14.709, 13.731], [-4.559, -6.348, 13.731], [0.536, -5.884, 13.731], [-6.704, -10.993, 13.731], [-1.609, -10.529, 13.731], [-3.754, -15.174, 13.731], [2.011, -7.974, 13.736], [-0.134, -12.619, 13.736], [-2.28, -17.264, 13.736], [-0.939, -3.793, 13.736], [-8.179, -8.903, 13.736], [-3.084, -8.438, 13.736], [-5.229, -13.083, 13.736], [-4.827, -17.496, 13.736], [2.414, -12.386, 13.736], [-3.486, -4.026, 13.736], [-7.777, -13.316, 13.736], [-5.632, -8.671, 13.736], [-0.536, -8.206, 13.736], [-2.682, -12.851, 13.736], [-6.302, -15.406, 13.736], [0.939, -10.296, 13.736], [-1.207, -14.941, 13.736], [0.134, -1.471, 13.736], [-3.352, -19.586, 13.736], [-2.011, -6.116, 13.736], [-4.157, -10.761, 13.736], [-6.168, -16.877, 11.541], [1.073, -11.767, 11.541], [-1.073, -16.412, 11.541], [0.268, -2.942, 11.541], [-6.973, -8.051, 11.541], [-1.877, -7.587, 11.541], [-4.023, -12.232, 11.541], [-7.643, -14.786, 11.55], [-0.402, -9.677, 11.55], [-2.548, -14.322, 11.55], [2.548, -13.857, 11.55], [-4.693, -18.967, 11.55], [-3.352, -5.496, 11.55], [-5.498, -10.142, 11.55], [-5.095, -14.554, 11.55], [2.145, -9.445, 11.55], [0.0, -14.09, 11.55], [-8.045, -10.374, 11.55], [-2.145, -18.735, 11.55], [-0.804, -5.264, 11.55], [-2.95, -9.909, 11.55], [-6.57, -12.464, 11.55], [0.67, -7.354, 11.55], [-1.475, -12.0, 11.55], [-5.766, -21.289, 11.55], [-3.62, -16.644, 11.55], [-2.28, -3.174, 11.55], [-4.425, -7.819, 11.55], [-6.436, -13.935, 9.385], [0.804, -8.825, 9.385], [-1.341, -13.47, 9.385], [0.0, 0.0, 9.385], [-3.486, -18.115, 9.385], [-2.145, -4.645, 9.385], [-4.291, -9.29, 9.385], [-7.911, -11.845, 9.34], [-0.67, -6.735, 9.34], [-2.816, -11.38, 9.34], [2.28, -10.916, 9.34], [-4.961, -16.025, 9.34], [0.134, -15.561, 9.34], [-5.766, -7.2, 9.34], [-5.364, -11.612, 9.34], [1.877, -6.503, 9.34], [-0.268, -11.148, 9.34], [-4.559, -20.438, 9.34], [-2.414, -15.793, 9.34], [-1.073, -2.322, 9.34], [-3.218, -6.967, 9.34], [-6.838, -9.522, 9.34], [0.402, -4.413, 9.34], [-1.743, -9.058, 9.34], [-6.034, -18.348, 9.34], [-3.889, -13.703, 9.34], [1.207, -13.238, 9.34], [-4.693, -4.877, 9.34], [-6.704, -10.993, 7.089], [0.536, -5.884, 7.089], [-1.609, -10.529, 7.089], [-5.9, -19.818, 7.089], [-3.754, -15.174, 7.089], [1.341, -14.709, 7.089], [-4.559, -6.348, 7.089], [-8.179, -8.903, 7.193], [-0.939, -3.793, 7.193], [-3.084, -8.438, 7.193], [2.011, -7.974, 7.193], [-5.229, -13.083, 7.193], [-0.134, -12.619, 7.193], [-2.28, -17.264, 7.193], [-5.632, -8.671, 7.193], [-7.777, -13.316, 7.193], [-0.536, -8.206, 7.193], [-4.827, -17.496, 7.193], [-2.682, -12.851, 7.193], [2.414, -12.386, 7.193], [-3.486, -4.026, 7.193], [-3.352, -19.586, 7.193], [0.134, -1.471, 7.193], [-2.011, -6.116, 7.193], [-6.302, -15.406, 7.193], [-4.157, -10.761, 7.193], [0.939, -10.296, 7.193], [-1.207, -14.941, 7.193]]}}, {"contact_thickness": "6 planes", "contact_strains": [-0.0266, -0.0266], "area_A2": 158.7, "weight": 0.5, "values": {"electron_barrier_eV": 0.202, "hole_barrier_eV": 0.934, "work_function_of_slab_underside_eV": 5.116, "vacuum_level_change_on_adding_sheet_eV": -0.308, "rigid_work_of_separation_J_per_m2": 0.684, "spacing_between_outer_planes_A": 2.619}, "largest_force_eV_per_A": 0.027, "structure_from_learned_potential": {"cell_A": [[-9.386, -9.754, 0.0], [3.754, -13.006, 0.0], [0.0, 0.0, 31.066]], "symbols": ["Hf", "Se", "Se", "Hf", "Se", "Se", "Hf", "Se", "Se", "Hf", "Se", "Se", "Hf", "Se", "Se", "Hf", "Se", "Se", "Hf", "Se", "Se", "Hf", "Se", "Se", "Hf", "Se", "Se", "Hf", "Se", "Se", "Hf", "Se", "Se", "Hf", "Se", "Se", "Hf", "Se", "Se", "Au", "Au", "Au", "Au", "Au", "Au", "Au", "Cu", "Cu", "Cu", "Cu", "Cu", "Cu", "Cu", "Cu", "Cu", "Cu", "Cu", "Cu", "Cu", "Cu", "Cu", "Cu", "Cu", "Cu", "Cu", "Cu", "Cu", "Au", "Au", "Au", "Au", "Au", "Au", "Au", "Cu", "Cu", "Cu", "Cu", "Cu", "Cu", "Cu", "Cu", "Cu", "Cu", "Cu", "Cu", "Cu", "Cu", "Cu", "Cu", "Cu", "Cu", "Cu", "Cu", "Cu", "Au", "Au", "Au", "Au", "Au", "Au", "Au", "Cu", "Cu", "Cu", "Cu", "Cu", "Cu", "Cu", "Cu", "Cu", "Cu", "Cu", "Cu", "Cu", "Cu", "Cu", "Cu", "Cu", "Cu", "Cu", "Cu", "Cu", "Au", "Au", "Au", "Au", "Au", "Au", "Au", "Cu", "Cu", "Cu", "Cu", "Cu", "Cu", "Cu", "Cu", "Cu", "Cu", "Cu", "Cu", "Cu", "Cu", "Cu", "Cu", "Cu", "Cu", "Cu", "Cu", "Cu", "Au", "Au", "Au", "Au", "Au", "Au", "Au", "Cu", "Cu", "Cu", "Cu", "Cu", "Cu", "Cu", "Cu", "Cu", "Cu", "Cu", "Cu", "Cu", "Cu", "Cu", "Cu", "Cu", "Cu", "Cu", "Cu", "Cu", "Au", "Au", "Au", "Au", "Au", "Au", "Au", "Cu", "Cu", "Cu", "Cu", "Cu", "Cu", "Cu", "Cu", "Cu", "Cu", "Cu", "Cu", "Cu", "Cu", "Cu", "Cu", "Cu", "Cu", "Cu", "Cu", "Cu"], "positions_A": [[-9.824, -34.96, 22.407], [-9.838, -32.8, 23.949], [-7.946, -33.868, 20.808], [-11.703, -31.705, 22.395], [-11.73, -29.578, 24.007], [-9.806, -30.568, 20.875], [-13.573, -28.455, 22.461], [-13.602, -26.274, 23.97], [-11.664, -27.376, 20.907], [-7.948, -31.699, 22.44], [-7.945, -29.574, 24.053], [-6.087, -30.582, 20.871], [-9.829, -28.453, 22.538], [-9.842, -26.274, 24.066], [-7.947, -27.377, 20.985], [-11.69, -25.206, 22.468], [-11.698, -23.009, 23.963], [-9.789, -24.168, 20.892], [-6.071, -28.466, 22.531], [-6.029, -26.279, 24.046], [-4.255, -27.389, 20.852], [-7.94, -25.21, 22.538], [-7.948, -22.997, 24.005], [-6.102, -24.167, 20.877], [-9.81, -21.957, 22.408], [-9.819, -19.795, 23.958], [-7.923, -20.871, 20.816], [-4.193, -25.217, 22.427], [-4.176, -23.038, 23.951], [-2.316, -24.136, 20.789], [-6.071, -21.966, 22.436], [-6.076, -19.792, 23.975], [-4.208, -20.85, 20.826], [-7.95, -18.702, 22.428], [-7.896, -16.549, 23.985], [-6.056, -17.654, 20.816], [-6.071, -15.459, 22.378], [-6.055, -13.301, 23.938], [-4.154, -14.37, 20.806], [-0.0, 0.003, 18.142], [-2.14, -4.645, 18.189], [-4.286, -9.3, 18.13], [0.812, -8.824, 18.139], [-6.427, -13.931, 18.131], [-1.348, -13.468, 18.138], [-3.482, -18.123, 18.143], [2.25, -10.932, 18.173], [0.116, -15.562, 18.118], [-5.787, -7.225, 18.058], [-0.696, -6.761, 18.134], [-7.943, -11.868, 18.06], [-2.815, -11.384, 18.219], [-4.98, -16.046, 18.073], [-4.538, -20.453, 18.21], [-1.044, -2.329, 18.136], [-3.21, -6.981, 18.112], [1.913, -6.515, 18.051], [-5.366, -11.61, 18.19], [-0.239, -11.161, 18.078], [-2.381, -15.812, 18.065], [-6.031, -18.318, 18.191], [1.199, -13.207, 18.046], [-4.697, -4.844, 18.098], [0.414, -4.408, 18.161], [-6.841, -9.495, 18.078], [-1.744, -9.023, 18.07], [-3.892, -13.703, 18.202], [-5.9, -19.818, 15.914], [1.341, -14.709, 15.914], [-4.559, -6.348, 15.914], [0.536, -5.884, 15.914], [-6.704, -10.993, 15.914], [-1.609, -10.529, 15.914], [-3.754, -15.174, 15.914], [2.011, -7.974, 15.94], [-0.134, -12.619, 15.94], [-2.28, -17.264, 15.94], [-0.939, -3.793, 15.94], [-8.179, -8.903, 15.94], [-3.084, -8.438, 15.94], [-5.229, -13.083, 15.94], [-4.827, -17.496, 15.94], [2.414, -12.386, 15.94], [-3.486, -4.026, 15.94], [-7.777, -13.316, 15.94], [-5.632, -8.671, 15.94], [-0.536, -8.206, 15.94], [-2.682, -12.851, 15.94], [-6.302, -15.406, 15.94], [0.939, -10.296, 15.94], [-1.207, -14.941, 15.94], [0.134, -1.471, 15.94], [-3.352, -19.586, 15.94], [-2.011, -6.116, 15.94], [-4.157, -10.761, 15.94], [-6.168, -16.877, 13.731], [1.073, -11.767, 13.731], [-1.073, -16.412, 13.731], [0.268, -2.942, 13.731], [-6.973, -8.051, 13.731], [-1.877, -7.587, 13.731], [-4.023, -12.232, 13.731], [-7.643, -14.786, 13.722], [-0.402, -9.677, 13.722], [-2.548, -14.322, 13.722], [2.548, -13.857, 13.722], [-4.693, -18.967, 13.722], [-3.352, -5.496, 13.722], [-5.498, -10.142, 13.722], [-5.095, -14.554, 13.722], [2.145, -9.445, 13.722], [0.0, -14.09, 13.722], [-8.045, -10.374, 13.722], [-2.145, -18.735, 13.722], [-0.804, -5.264, 13.722], [-2.95, -9.909, 13.722], [-6.57, -12.464, 13.722], [0.67, -7.354, 13.722], [-1.475, -12.0, 13.722], [-5.766, -21.289, 13.722], [-3.62, -16.644, 13.722], [-2.28, -3.174, 13.722], [-4.425, -7.819, 13.722], [-6.436, -13.935, 11.512], [0.804, -8.825, 11.512], [-1.341, -13.47, 11.512], [0.0, 0.0, 11.512], [-3.486, -18.115, 11.512], [-2.145, -4.645, 11.512], [-4.291, -9.29, 11.512], [-7.911, -11.845, 11.524], [-0.67, -6.735, 11.524], [-2.816, -11.38, 11.524], [2.28, -10.916, 11.524], [-4.961, -16.025, 11.524], [0.134, -15.561, 11.524], [-5.766, -7.2, 11.524], [-5.364, -11.612, 11.524], [1.877, -6.503, 11.524], [-0.268, -11.148, 11.524], [-4.559, -20.438, 11.524], [-2.414, -15.793, 11.524], [-1.073, -2.322, 11.524], [-3.218, -6.967, 11.524], [-6.838, -9.522, 11.524], [0.402, -4.413, 11.524], [-1.743, -9.058, 11.524], [-6.034, -18.348, 11.524], [-3.889, -13.703, 11.524], [1.207, -13.238, 11.524], [-4.693, -4.877, 11.524], [-6.704, -10.993, 9.346], [0.536, -5.884, 9.346], [-1.609, -10.529, 9.346], [-5.9, -19.818, 9.346], [-3.754, -15.174, 9.346], [1.341, -14.709, 9.346], [-4.559, -6.348, 9.346], [-8.179, -8.903, 9.29], [-0.939, -3.793, 9.29], [-3.084, -8.438, 9.29], [2.011, -7.974, 9.29], [-5.229, -13.083, 9.29], [-0.134, -12.619, 9.29], [-2.28, -17.264, 9.29], [-5.632, -8.671, 9.29], [-7.777, -13.316, 9.29], [-0.536, -8.206, 9.29], [-4.827, -17.496, 9.29], [-2.682, -12.851, 9.29], [2.414, -12.386, 9.29], [-3.486, -4.026, 9.29], [-3.352, -19.586, 9.29], [0.134, -1.471, 9.29], [-2.011, -6.116, 9.29], [-6.302, -15.406, 9.29], [-4.157, -10.761, 9.29], [0.939, -10.296, 9.29], [-1.207, -14.941, 9.29], [-6.973, -8.051, 7.0], [0.268, -2.942, 7.0], [-1.877, -7.587, 7.0], [-6.168, -16.877, 7.0], [-4.023, -12.232, 7.0], [1.073, -11.767, 7.0], [-1.073, -16.412, 7.0], [-4.693, -18.967, 7.141], [2.548, -13.857, 7.141], [-3.352, -5.496, 7.141], [-7.643, -14.786, 7.141], [-5.498, -10.142, 7.141], [-0.402, -9.677, 7.141], [-2.548, -14.322, 7.141], [-2.145, -18.735, 7.141], [-8.045, -10.374, 7.141], [-0.804, -5.264, 7.141], [-5.095, -14.554, 7.141], [-2.95, -9.909, 7.141], [2.145, -9.445, 7.141], [0.0, -14.09, 7.141], [-3.62, -16.644, 7.141], [-5.766, -21.289, 7.141], [-2.28, -3.174, 7.141], [-6.57, -12.464, 7.141], [-4.425, -7.819, 7.141], [0.67, -7.354, 7.141], [-1.475, -12.0, 7.141]]}, "structure_after_dft": {"cell_A": [[-9.386, -9.754, 0.0], [3.754, -13.006, 0.0], [0.0, 0.0, 31.066]], "symbols": ["Hf", "Se", "Se", "Hf", "Se", "Se", "Hf", "Se", "Se", "Hf", "Se", "Se", "Hf", "Se", "Se", "Hf", "Se", "Se", "Hf", "Se", "Se", "Hf", "Se", "Se", "Hf", "Se", "Se", "Hf", "Se", "Se", "Hf", "Se", "Se", "Hf", "Se", "Se", "Hf", "Se", "Se", "Au", "Au", "Au", "Au", "Au", "Au", "Au", "Cu", "Cu", "Cu", "Cu", "Cu", "Cu", "Cu", "Cu", "Cu", "Cu", "Cu", "Cu", "Cu", "Cu", "Cu", "Cu", "Cu", "Cu", "Cu", "Cu", "Cu", "Au", "Au", "Au", "Au", "Au", "Au", "Au", "Cu", "Cu", "Cu", "Cu", "Cu", "Cu", "Cu", "Cu", "Cu", "Cu", "Cu", "Cu", "Cu", "Cu", "Cu", "Cu", "Cu", "Cu", "Cu", "Cu", "Cu", "Au", "Au", "Au", "Au", "Au", "Au", "Au", "Cu", "Cu", "Cu", "Cu", "Cu", "Cu", "Cu", "Cu", "Cu", "Cu", "Cu", "Cu", "Cu", "Cu", "Cu", "Cu", "Cu", "Cu", "Cu", "Cu", "Cu", "Au", "Au", "Au", "Au", "Au", "Au", "Au", "Cu", "Cu", "Cu", "Cu", "Cu", "Cu", "Cu", "Cu", "Cu", "Cu", "Cu", "Cu", "Cu", "Cu", "Cu", "Cu", "Cu", "Cu", "Cu", "Cu", "Cu", "Au", "Au", "Au", "Au", "Au", "Au", "Au", "Cu", "Cu", "Cu", "Cu", "Cu", "Cu", "Cu", "Cu", "Cu", "Cu", "Cu", "Cu", "Cu", "Cu", "Cu", "Cu", "Cu", "Cu", "Cu", "Cu", "Cu", "Au", "Au", "Au", "Au", "Au", "Au", "Au", "Cu", "Cu", "Cu", "Cu", "Cu", "Cu", "Cu", "Cu", "Cu", "Cu", "Cu", "Cu", "Cu", "Cu", "Cu", "Cu", "Cu", "Cu", "Cu", "Cu", "Cu"], "positions_A": [[-9.822, -34.959, 22.294], [-9.837, -32.799, 23.836], [-7.947, -33.862, 20.7], [-11.7, -31.706, 22.286], [-11.723, -29.571, 23.882], [-9.807, -30.578, 20.736], [-13.571, -28.454, 22.342], [-13.602, -26.275, 23.849], [-11.667, -27.374, 20.77], [-7.954, -31.7, 22.328], [-7.949, -29.569, 23.923], [-6.089, -30.584, 20.74], [-9.824, -28.453, 22.407], [-9.838, -26.278, 23.933], [-7.947, -27.373, 20.85], [-11.69, -25.203, 22.354], [-11.701, -23.014, 23.85], [-9.802, -24.161, 20.757], [-6.075, -28.461, 22.406], [-6.04, -26.281, 23.922], [-4.251, -27.379, 20.725], [-7.942, -25.21, 22.41], [-7.948, -23.005, 23.88], [-6.097, -24.16, 20.746], [-9.818, -21.957, 22.298], [-9.821, -19.793, 23.837], [-7.932, -20.876, 20.699], [-4.194, -25.218, 22.322], [-4.179, -23.037, 23.835], [-2.327, -24.135, 20.682], [-6.069, -21.964, 22.319], [-6.077, -19.79, 23.848], [-4.198, -20.851, 20.714], [-7.95, -18.7, 22.31], [-7.906, -16.546, 23.86], [-6.062, -17.641, 20.701], [-6.069, -15.452, 22.267], [-6.057, -13.298, 23.826], [-4.153, -14.373, 20.694], [-0.003, -0.002, 18.122], [-2.144, -4.644, 18.165], [-4.29, -9.292, 18.109], [0.807, -8.821, 18.117], [-6.43, -13.934, 18.105], [-1.34, -13.469, 18.122], [-3.478, -18.119, 18.132], [2.249, -10.93, 18.158], [0.118, -15.562, 18.1], [-5.79, -7.224, 18.052], [-0.694, -6.76, 18.129], [-7.934, -11.865, 18.062], [-2.812, -11.38, 18.191], [-4.977, -16.041, 18.07], [-4.535, -20.456, 18.18], [-1.04, -2.33, 18.123], [-3.21, -6.979, 18.1], [1.914, -6.516, 18.047], [-5.362, -11.61, 18.172], [-0.241, -11.157, 18.076], [-2.383, -15.806, 18.06], [-6.03, -18.313, 18.168], [1.203, -13.202, 18.037], [-4.696, -4.842, 18.088], [0.416, -4.408, 18.145], [-6.841, -9.501, 18.078], [-1.745, -9.026, 18.067], [-3.891, -13.702, 18.18], [-5.9, -19.818, 15.926], [1.341, -14.709, 15.926], [-4.559, -6.348, 15.926], [0.536, -5.884, 15.926], [-6.704, -10.993, 15.926], [-1.609, -10.529, 15.926], [-3.754, -15.174, 15.926], [2.011, -7.974, 15.937], [-0.134, -12.619, 15.937], [-2.28, -17.264, 15.937], [-0.939, -3.793, 15.937], [-8.179, -8.903, 15.937], [-3.084, -8.438, 15.937], [-5.229, -13.083, 15.937], [-4.827, -17.496, 15.937], [2.414, -12.386, 15.937], [-3.486, -4.026, 15.937], [-7.777, -13.316, 15.937], [-5.632, -8.671, 15.937], [-0.536, -8.206, 15.937], [-2.682, -12.851, 15.937], [-6.302, -15.406, 15.937], [0.939, -10.296, 15.937], [-1.207, -14.941, 15.937], [0.134, -1.471, 15.937], [-3.352, -19.586, 15.937], [-2.011, -6.116, 15.937], [-4.157, -10.761, 15.937], [-6.168, -16.877, 13.748], [1.073, -11.767, 13.748], [-1.073, -16.412, 13.748], [0.268, -2.942, 13.748], [-6.973, -8.051, 13.748], [-1.877, -7.587, 13.748], [-4.023, -12.232, 13.748], [-7.643, -14.786, 13.745], [-0.402, -9.677, 13.745], [-2.548, -14.322, 13.745], [2.548, -13.857, 13.745], [-4.693, -18.967, 13.745], [-3.352, -5.496, 13.745], [-5.498, -10.142, 13.745], [-5.095, -14.554, 13.745], [2.145, -9.445, 13.745], [0.0, -14.09, 13.745], [-8.045, -10.374, 13.745], [-2.145, -18.735, 13.745], [-0.804, -5.264, 13.745], [-2.95, -9.909, 13.745], [-6.57, -12.464, 13.745], [0.67, -7.354, 13.745], [-1.475, -12.0, 13.745], [-5.766, -21.289, 13.745], [-3.62, -16.644, 13.745], [-2.28, -3.174, 13.745], [-4.425, -7.819, 13.745], [-6.436, -13.935, 11.545], [0.804, -8.825, 11.545], [-1.341, -13.47, 11.545], [0.0, 0.0, 11.545], [-3.486, -18.115, 11.545], [-2.145, -4.645, 11.545], [-4.291, -9.29, 11.545], [-7.911, -11.845, 11.554], [-0.67, -6.735, 11.554], [-2.816, -11.38, 11.554], [2.28, -10.916, 11.554], [-4.961, -16.025, 11.554], [0.134, -15.561, 11.554], [-5.766, -7.2, 11.554], [-5.364, -11.612, 11.554], [1.877, -6.503, 11.554], [-0.268, -11.148, 11.554], [-4.559, -20.438, 11.554], [-2.414, -15.793, 11.554], [-1.073, -2.322, 11.554], [-3.218, -6.967, 11.554], [-6.838, -9.522, 11.554], [0.402, -4.413, 11.554], [-1.743, -9.058, 11.554], [-6.034, -18.348, 11.554], [-3.889, -13.703, 11.554], [1.207, -13.238, 11.554], [-4.693, -4.877, 11.554], [-6.704, -10.993, 9.391], [0.536, -5.884, 9.391], [-1.609, -10.529, 9.391], [-5.9, -19.818, 9.391], [-3.754, -15.174, 9.391], [1.341, -14.709, 9.391], [-4.559, -6.348, 9.391], [-8.179, -8.903, 9.347], [-0.939, -3.793, 9.347], [-3.084, -8.438, 9.347], [2.011, -7.974, 9.347], [-5.229, -13.083, 9.347], [-0.134, -12.619, 9.347], [-2.28, -17.264, 9.347], [-5.632, -8.671, 9.347], [-7.777, -13.316, 9.347], [-0.536, -8.206, 9.347], [-4.827, -17.496, 9.347], [-2.682, -12.851, 9.347], [2.414, -12.386, 9.347], [-3.486, -4.026, 9.347], [-3.352, -19.586, 9.347], [0.134, -1.471, 9.347], [-2.011, -6.116, 9.347], [-6.302, -15.406, 9.347], [-4.157, -10.761, 9.347], [0.939, -10.296, 9.347], [-1.207, -14.941, 9.347], [-6.973, -8.051, 7.1], [0.268, -2.942, 7.1], [-1.877, -7.587, 7.1], [-6.168, -16.877, 7.1], [-4.023, -12.232, 7.1], [1.073, -11.767, 7.1], [-1.073, -16.412, 7.1], [-4.693, -18.967, 7.199], [2.548, -13.857, 7.199], [-3.352, -5.496, 7.199], [-7.643, -14.786, 7.199], [-5.498, -10.142, 7.199], [-0.402, -9.677, 7.199], [-2.548, -14.322, 7.199], [-2.145, -18.735, 7.199], [-8.045, -10.374, 7.199], [-0.804, -5.264, 7.199], [-5.095, -14.554, 7.199], [-2.95, -9.909, 7.199], [2.145, -9.445, 7.199], [0.0, -14.09, 7.199], [-3.62, -16.644, 7.199], [-5.766, -21.289, 7.199], [-2.28, -3.174, 7.199], [-6.57, -12.464, 7.199], [-4.425, -7.819, 7.199], [0.67, -7.354, 7.199], [-1.475, -12.0, 7.199]]}}], "notes_on_the_results": {"known_limit": "For monolayer HfSe₂ on Cu₃Au(111), the barriers depend on where in the sheet its HSE06 edges are lined up. If r²SCAN+rVV10's potential is read at the face that is away from the contact, in place of the innermost atoms, the electron barrier is about 0.17 eV lower, and the hole barrier as much higher, which is 15% of the sheet's gap. Which reading is the better is untested here, so that is an uncertainty, and not a correction. Both come from the same runs of our DFT code, and differ because the contact doesn't shift the potential evenly through the sheet.", "notes": ["in the slab's own method the sheet's conduction edge lies at +0.02 eV from the Fermi level, so with 0.1 eV of smearing electrons enter that band and hold the Fermi level there; the electron barrier uses HSE06's edge with its spin–orbit shift, which lies at +0.17 eV from that one", "some of the sheet's atoms lie about a bond's length from the contact's, so mixed states may lie in its gap"]}, "run_times": ["starting structure from the learned potential PET-MAD, 2 runs (179 to 207 atoms): 68 to 73 s each on 16 vCPUs (AMD EPYC).", "r²SCAN+rVV10 relaxation in our DFT code, 2 runs (179 to 207 atoms): 2,165 to 2,717 s each on 60 vCPUs (AMD EPYC, Intel Xeon).", "r²SCAN+rVV10 single point in our DFT code, 2 runs (179 to 207 atoms): 926 to 1,132 s each on 60 vCPUs (AMD EPYC).", "r²SCAN+rVV10 single points on the whole and its two parts in our DFT code, 2 runs (179 to 207 atoms): 1,171 to 1,572 s each on 60 vCPUs (AMD EPYC, Intel Xeon)."]}